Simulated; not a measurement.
{"formula": "CaMgAg", "space_group": "Pnma", "property": "surface energy and work function", "of": {"face": "(1 0 1)", "termination": "CaAg, with Ca at 0.42 Å beneath it as cut"}, "method": {"name": "r²SCAN on a slab", "program": "dft", "known_error": "In our r²SCAN tests, work functions were 0.2 eV too low on average and up to 0.7 (37 faces of 16 crystals), and five elements' mean surface energies within 21% of measurement; compounds' are untested."}, "notes": ["The surface stress is rough: in our test on one face of a metal, it went from 0.8 to 1.9 N/m with the mesh and the thickness.", "The cut breaks 11.6 Ca–Ag (3.20 to 3.21 Å), 11.6 Ca–Mg (3.48 to 3.66 Å), 7.7 Ca–Ca (3.88 Å) and 3.9 Mg–Ag (2.93 Å) bonds per nm², for the two new faces together.", "The slab is bare and stoichiometric. A learned potential (PET-OMat) chose its cut and starting positions, from which r²SCAN relaxed it. A reconstruction may have been missed, and no other thickness was tried."], "structure": {"cell": {"a": 7.528, "b": 4.453, "c": 8.883}, "sites": [["Ca", "4c", 0.0358, 0.25, 0.1762], ["Mg", "4c", 0.1374, 0.25, 0.5593], ["Ag", "4c", 0.2651, 0.25, 0.8714]], "relaxed_in": "r²SCAN", "starting_structure": "a calculated one from the Materials Cloud three-dimensional crystals database, as copied in the data set Massive Atomic Diversity", "slab": {"atoms": 24, "thickness_A": 11.5, "surface_cell": {"a": 4.45, "b": 11.64, "gamma": 90.0}}}, "values": {"surface_energy_J_per_m2": 0.7, "work_function_eV": 3.01, "tensile_surface_stress_averaged_over_directions_N_per_m": 0.6, "outer_atoms_move_out_from_slab_middle_A": {"Ca": -0.05, "Ag": -0.2}}, "ground_state": {"method": "r²SCAN", "program": "dft", "energy_above_hull_meV_per_atom": 0, "magnetic_order": "none"}, "run_times": {"this_property": ["The learned potential PET-OMat, first guess at the structure, which DFT may not use (12 atoms): 6 s on 4 vCPUs (Intel Xeon).", "The learned potential PET-OMat, screening and relaxations of candidate slabs, 3 runs (at most 112 atoms): from 26 s (1 face) to 2.5 min (13 faces) on 16 vCPUs (Intel Xeon), summing to 3.5 min.", "r²SCAN relaxation in a fixed cell, 5 runs (24 atoms, cell with vacuum): from 30 s (45 k-points, 3 steps) to 53 s (45 k-points, 4 steps) on 16 vCPUs (AMD EPYC), summing to 3.2 min.", "r²SCAN single point, 8 runs: from 22 s (12 atoms, 819 k-points) to 78 s (24 atoms, 91 k-points, cell with vacuum) on 16 vCPUs (AMD EPYC), summing to 5.8 min.", "Together these used 3.3 vCPU-hours.", "These runs were for 5 cuts of its faces together."]}}